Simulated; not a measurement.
{"formula": "Ta2Se3", "space_group": "P2_1/m", "property": "a calculation that gave no result", "of": {"calculation": "a search for hops corrected by DFT", "settings": {"ion": "Se", "by": "vacancy", "directions": 1}}, "method": {"name": "a search for hops corrected by DFT, for the crystal as relaxed in r²SCAN", "program": "UPET 0.3.1, and the DFT code"}, "notes": ["The remaining notes are on the crystal's structure and ground state.", "A real form can lie above another if it is made at high pressure or temperature. DFT can also misrank two forms, as r²SCAN puts rutile above anatase, and hcp Co above bcc."], "caution": "The crystal's structure or ground state is in some doubt; see the notes after the results.", "structure": {"cell": {"a": 6.608, "b": 3.427, "c": 9.282, "beta": 104.54}, "sites": [["Ta", "2e", 0.1141, 0.25, 0.1331], ["Ta", "2e", 0.3245, 0.25, 0.5008], ["Se", "2e", 0.5251, 0.25, 0.2953], ["Se", "2e", 0.729, 0.25, 0.0125], ["Se", "2e", 0.9666, 0.25, 0.6579]], "relaxed_in": "r²SCAN", "starting_structure": "a calculated one from the Materials Project"}, "ground_state": {"method": "r²SCAN", "program": "dft", "energy_above_hull_meV_per_atom": 19, "magnetic_order": "none"}, "notes_on_the_results": {"notes": ["No barrier is given for Se by vacancies, since DFT didn't settle the saddle in 10 steps from the learned potential's structure. The search ran in the learned potential PET-MAD, in a supercell of 60 atoms that repeats every 10.0 Å, with the crystal's lattice held. The vacancy is neutral, since the crystal is a metal. In PET-MAD the perfect supercell is slightly unstable: relaxed from small random shifts, its atoms end up to 0.26 Å from their sites, and its energy falls by 1.4 meV per atom, or 0.08 eV in all. The hops are those of the distorted supercell, with one of each kind standing for the rest. As the potential relaxes it in this supercell, without DFT, the vacancy is lowest at Se2. It is 0.55 eV higher at Se1 and 0.90 eV higher at Se3. In r²SCAN, Se2 is the lowest, and Se1 is 0.34 eV higher and Se3 is 0.40 eV higher. Energies are counted from the vacancy's lowest form, and the potential's values, in the same supercell, are in brackets. Those values and all of the potential's other figures below come from structures that the potential relaxed and DFT didn't. The vacancy's hop calculated in r²SCAN is one from Se2 to Se2, of 3.43 Å along b, with its saddle at 1.36 eV (1.12). DFT's steps broke off before they had settled the saddle at 1.36 eV, so that energy is only the last step's, and is no result. The potential's own energies, on structures that it relaxed and DFT didn't, give 1.12 eV in this supercell. Taken as they stand, DFT's give a path along b at 1.36 eV. That figure comes from a run that broke down, so it is no result. In the supercell the potential has 1.12 eV for the saddle that limits its own easiest path, and on the same structures, with no atom moved, a second potential, PET-OMat, has 1.03 eV.", "The remaining notes are on the crystal's structure and ground state.", "Another structure of this formula, one built by analogy with a form of Nb₂Te₃, in space group C2/m, lies 6 meV per atom below the crystal."]}, "run_times": {"this_calculation": ["The learned potential PET-MAD, relaxations and nudged elastic bands for a vacancy's hops, then single points of the smaller cell in PET-OMat (59 atoms, at least 10 paths, minima and saddles relaxed again with 239 atoms): 28 min on 16 vCPUs (AMD EPYC).", "The learned potential PET-MAD, finite-difference Hessian to precondition DFT's steps, 4 runs (59 atoms): 33 to 35 s each on 4 vCPUs (Intel Xeon), summing to 2.2 min.", "r²SCAN single point, 21 runs (59 atoms, 48 k-points): 2.3 to 3.1 min each on 16 vCPUs (AMD EPYC), summing to 55 min.", "Together these used 22 vCPU-hours."]}}